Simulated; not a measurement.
{"formula": "CsNdNb2O7", "space_group": "P4/mmm", "property": "phonon spectrum", "method": {"name": "harmonic phonons by finite displacements in r²SCAN", "program": "Our DFT code for the forces and phonopy 4.13 for the interpolation, with our own scripts for the force constants and sums", "known_error": "In our tests of r²SCAN, 11 of 136 crystals with a measured structure had an imaginary mode, and in 7 crystals whose lowest mode was at 20i to 73i cm⁻¹, VASP's lay within 9 cm⁻¹ of it."}, "notes": ["The force constants are from frozen waves at 8 distinct wavevectors, on a superlattice that is at least 10 Å across.", "The LO–TO splitting is from Born charges and ε∞ found by perturbation theory in our DFT code with r²SCAN.", "The zone's boundary is listed only where a wave doubles the cell.", "The dispersion's lines are in the reciprocal axes of the conventional cell, and run from Γ up to the wave that doubles the primitive cell. A point with * is interpolated, which is least sure for the lowest branches, and can make a real mode imaginary. At ζ = 0 the longitudinal modes have their shift for that direction.", "A negative frequency is an imaginary one.", "Our tests of these vibrations against measurement had no crystal with a partly filled 4f shell in the core.", "The remaining notes are on the crystal's structure and ground state.", "Nd is calculated as trivalent, with its 4f electrons held in the core, so their moment and levels are left out. Its PAW file is pslibrary's, regenerated with an added f projector that was set by agreement with VASP.", "The gap in r²SCAN is typically 20 to 30% too narrow, by our tests."], "caution": "Some of these results are doubtful; see the notes after them.", "structure": {"cell": {"a": 3.888, "c": 11.32}, "sites": [["Cs", "1a", 0, 0, 0], ["Nd", "1b", 0, 0, 0.5], ["Nb", "2h", 0.5, 0.5, 0.3025], ["O", "1d", 0.5, 0.5, 0.5], ["O", "2h", 0.5, 0.5, 0.1456], ["O", "4i", 0, 0.5, 0.3408]], "relaxed_in": "r²SCAN", "starting_structure": "a calculated one from the Open Quantum Materials Database"}, "values": {"has_imaginary_modes": true, "most_imaginary_frequency_cm-1": -164, "most_imaginary_at": "M", "highest_frequency_cm-1": 929, "optical_frequencies_at_gamma_cm-1": [-61, -61, 49, 49, 63, 102, 102, 146, 146, 150, 173, 177, 177, 184, 184, 199, 199, 241, 241, 275, 310, 428, 470, 549, 609, 609, 623, 623, 847, 929], "frequencies_at_zone_boundary_cm-1": {"M": [-164, -164, -137, -83, 41, 79, 79, 89, 89, 96, 144, 144, 159, 196, 196, 215, 336, 336, 345, 345, 367, 367, 422, 446, 446, 450, 451, 576, 585, 790, 815, 903, 907], "A": [-164, -164, -137, -83, 41, 79, 79, 89, 89, 96, 141, 141, 161, 198, 198, 212, 335, 335, 345, 345, 367, 367, 422, 446, 446, 450, 453, 576, 585, 793, 814, 904, 905], "R": [-105, 39, 49, 50, 82, 84, 85, 104, 107, 140, 168, 178, 183, 196, 199, 232, 259, 261, 295, 308, 313, 348, 376, 379, 396, 494, 506, 590, 607, 773, 786, 873, 878], "X": [-94, 39, 45, 50, 81, 84, 84, 106, 110, 132, 136, 180, 189, 192, 225, 230, 260, 261, 295, 306, 313, 342, 376, 386, 393, 492, 506, 590, 607, 773, 784, 869, 883], "Z": [-61, -61, 25, 25, 40, 40, 46, 70, 102, 102, 146, 146, 151, 177, 177, 178, 185, 185, 198, 198, 242, 242, 275, 310, 463, 469, 609, 609, 610, 623, 623, 926, 926]}, "dispersion_cm-1": {"(ζ, 0, 0)": {"ζ = 0": [-61, 0, 0, 0, 37, 49, 63, 74, 102, 102, 146, 150, 169, 173, 177, 177, 184, 199, 199, 238, 241, 275, 310, 410, 428, 470, 549, 609, 609, 623, 794, 847, 929], "ζ = 1/4*": [-39, 38, 47, 59, 63, 78, 84, 103, 115, 142, 143, 173, 191, 193, 195, 199, 217, 222, 250, 260, 289, 303, 347, 369, 388, 491, 509, 603, 619, 733, 795, 859, 905], "ζ = 1/2": [-94, 39, 45, 50, 81, 84, 84, 106, 110, 132, 136, 180, 189, 192, 225, 230, 260, 261, 295, 306, 313, 342, 376, 386, 393, 492, 506, 590, 607, 773, 784, 869, 883]}, "(ζ, ζ, 0)": {"ζ = 0": [-61, 0, 0, 0, 37, 49, 63, 74, 102, 102, 146, 150, 169, 173, 177, 177, 184, 199, 199, 238, 241, 275, 310, 410, 428, 470, 549, 609, 609, 623, 794, 847, 929], "ζ = 1/4": [-82, 39, 45, 63, 70, 79, 89, 109, 119, 121, 149, 150, 164, 165, 182, 266, 267, 270, 276, 283, 298, 315, 382, 385, 388, 482, 497, 596, 609, 774, 806, 874, 899], "ζ = 1/2": [-164, -164, -137, -83, 41, 79, 79, 89, 89, 96, 144, 144, 159, 196, 196, 215, 336, 336, 345, 345, 367, 367, 422, 446, 446, 450, 451, 576, 585, 790, 815, 903, 907]}, "(0, 0, ζ)": {"ζ = 0": [-61, -61, 0, 0, 0, 49, 49, 85, 102, 102, 146, 146, 150, 177, 177, 177, 184, 184, 199, 199, 241, 241, 275, 310, 463, 470, 609, 609, 610, 623, 623, 923, 929], "ζ = 1/4*": [-61, -61, 16, 16, 29, 46, 46, 80, 102, 102, 146, 146, 150, 177, 177, 178, 184, 184, 198, 198, 241, 241, 275, 310, 463, 469, 609, 609, 610, 623, 623, 924, 928], "ζ = 1/2": [-61, -61, 25, 25, 40, 40, 46, 70, 102, 102, 146, 146, 151, 177, 177, 178, 185, 185, 198, 198, 242, 242, 275, 310, 463, 469, 609, 609, 610, 623, 623, 926, 926]}}, "density_of_states": {"bin_width_cm-1": 50, "percent_of_modes": [6, 12, 11, 11, 7, 7, 8, 7, 2, 5, 1, 3, 3, 0, 1, 4, 1, 5, 1], "percent_imaginary": 4.6}, "mean_frequency_cm-1": null, "zero_point_energy_meV_per_atom": null, "vibrational_entropy_J_per_K_mol_atoms": null, "isochoric_heat_capacity_J_per_K_mol_atoms": null}, "ground_state": {"method": "r²SCAN", "program": "our DFT code", "energy_above_hull_meV_per_atom": 42, "magnetic_order_without_4f_moments": "none"}, "notes_on_the_results": {"notes": ["There are imaginary modes at 8 of the 8 wavevectors that were calculated. The lowest calculated mode is 164i cm⁻¹ at M. It has 86% of its kinetic energy on O and 14% on Nd. O moves furthest. So the crystal would distort at 0 K, unless zero-point motion prevents it. Heat can make such a structure stable, which harmonic phonons can't show.", "The optical frequencies at Γ are without the shift of the longitudinal modes, which takes none above the highest.", "The sums over the modes don't count as values, since they need every mode to be real. With every imaginary mode, which is 4.6% of all, taken as a real one of the same size, the sums over the zone give a mean frequency of 312 cm⁻¹, a zero-point energy of 58.0 meV per atom, and at 298 K an entropy of 26.4 and a heat capacity of 19.9 J/(K·mol of atoms). The lowest gap in the spectrum runs from 815 to 847 cm⁻¹.", "The remaining notes are on the crystal's structure and ground state.", "Another structure of this formula, a measured one (COD 1532290) in space group Pmc2_1, lies 29 meV per atom below the crystal."]}, "run_times": {"this_property": ["Our DFT code, r²SCAN single point, 13 runs (11 atoms, 128 k-points): 14 to 35 s each on 4 vCPUs (Intel Xeon), summing to 6.7 min.", "Our DFT code, r²SCAN single point, 35 runs: from 10 s (22 atoms, 64 k-points) to 72 s (44 atoms, 32 k-points) on 16 vCPUs, summing to 17 min.", "Our DFT code, r²SCAN DFPT permittivity and Born charges with their ground state (11 atoms, 100 k-points, 400-point k-mesh for the field's response in a reduced basis, 1,176-point k-mesh for the sum of the electric susceptibility): 72 s on 16 vCPUs (Intel Xeon).", "phonopy, phonon spectrum and thermal properties from given force constants (11 atoms): 2 s on 4 vCPUs (AMD EPYC).", "phonopy, phonon density of states from given force constants (11 atoms): 2 s on 4 vCPUs (AMD EPYC).", "phonopy, phonon dispersion from given force constants (11 atoms): 1 s on 4 vCPUs (AMD EPYC).", "Together these used 5.2 vCPU-hours."]}}